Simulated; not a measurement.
{"material": "amorphous Al₆₉Si₂₆B₅ oxide", "nominal_atomic_percent": {"Al": 26.24, "B": 1.9, "O": 61.98, "Si": 9.89}, "how_its_cells_were_made": "The learned potential PET-MAD-S 1.6 cooled 6 melts of about 100 atoms (starting temperature 4100 to 4500 K) at 110 to 120 K/ps, with its pressure corrected to DFT's, to 45% of their starting temperature, and then to 300 K in a few ps. VASP, in r²SCAN+rVV10 without spin, then relaxed each glass's atoms and volume at 0 K. Springs kept the hot anions from pairing. So fast a quench leaves more disorder than a real glass has, and the composition may really crystallise or unmix.", "cell": "Number 2 of 6. One cell's values scatter about the glass's.", "atoms_in_the_cell": {"Al": 26, "B": 2, "O": 62, "Si": 10}, "structure": {"method": "A learned potential's quench, last relaxed in r²SCAN+rVV10 by our DFT code.", "cubic_cell_side_angstrom": 10.307, "positions_angstrom": {"Al": [[5.72, 5.63, 4.37], [4.88, 9.45, 3.44], [7.19, 0.04, 5.04], [7.74, 4.22, 9.59], [1.32, 8.41, 6.52], [0.33, 6.13, 2.96], [2.9, 1.54, 2.91], [6.0, 6.45, 0.76], [0.16, 2.96, 3.87], [9.24, 8.67, 8.38], [6.93, 4.17, 2.16], [2.5, 4.28, 4.13], [7.3, 6.91, 6.35], [2.29, 8.79, 3.1], [3.42, 2.55, 6.66], [5.33, 9.81, 6.82], [3.43, 6.31, 9.72], [9.61, 5.83, 7.5], [9.55, 0.51, 1.5], [7.84, 0.89, 8.12], [0.12, 2.71, 6.89], [7.61, 7.18, 2.99], [5.09, 5.16, 7.9], [0.79, 0.7, 8.4], [6.19, 8.28, 8.88], [1.94, 5.22, 7.16]], "B": [[1.94, 4.54, 1.02], [7.11, 4.42, 6.72]], "O": [[6.61, 4.79, 0.47], [6.18, 8.06, 7.11], [4.62, 1.8, 10.2], [0.34, 9.45, 7.6], [0.88, 3.69, 1.17], [4.44, 1.12, 7.45], [1.91, 2.59, 3.86], [9.89, 7.98, 9.8], [5.84, 5.4, 6.25], [2.75, 7.85, 9.4], [1.88, 7.02, 3.06], [8.73, 4.37, 2.3], [2.09, 9.04, 1.37], [6.72, 2.0, 8.84], [5.39, 0.16, 1.8], [6.98, 3.15, 6.19], [0.27, 0.4, 0.0], [4.01, 7.95, 3.13], [8.77, 7.43, 7.24], [2.22, 1.32, 1.35], [1.01, 8.77, 4.78], [8.9, 3.1, 10.24], [4.44, 3.43, 8.05], [8.94, 5.64, 9.32], [0.67, 4.73, 3.97], [2.59, 4.1, 5.96], [6.3, 4.0, 3.88], [0.37, 4.36, 7.53], [3.23, 10.26, 3.59], [1.71, 1.89, 7.32], [6.99, 6.9, 4.64], [9.52, 1.53, 7.97], [5.5, 9.63, 5.05], [6.15, 8.36, 0.38], [4.17, 6.46, 1.12], [2.61, 4.85, 2.23], [4.83, 9.39, 8.63], [3.41, 5.76, 7.95], [6.69, 2.52, 1.55], [6.84, 1.46, 4.15], [8.03, 7.0, 1.19], [3.94, 5.56, 4.01], [7.76, 9.5, 8.79], [2.37, 4.99, 10.15], [9.75, 2.08, 2.35], [2.94, 8.99, 6.96], [4.54, 2.53, 5.25], [2.39, 0.05, 9.25], [4.31, 2.43, 2.49], [0.95, 6.69, 6.88], [9.8, 2.47, 5.34], [10.19, 9.74, 2.73], [6.75, 8.79, 2.86], [8.25, 5.24, 6.43], [7.97, 0.04, 1.04], [8.66, 9.45, 4.93], [6.93, 0.39, 6.72], [6.27, 6.0, 2.56], [6.81, 4.51, 8.14], [0.17, 6.14, 1.25], [5.41, 6.53, 9.23], [9.41, 7.34, 3.55]], "Si": [[1.82, 0.04, 0.54], [9.62, 3.41, 1.32], [5.12, 2.05, 8.67], [5.28, 1.83, 1.39], [3.42, 6.4, 2.62], [6.7, 9.5, 1.4], [9.84, 8.9, 4.04], [3.23, 9.08, 8.56], [9.36, 6.7, 0.27], [6.11, 2.69, 4.88]]}}, "density": {"method": "The volume that VASP's r²SCAN+rVV10 gave after the learned potential's quench.", "known_error": "It was 4% from the measured density (root mean square) in 45 oxide glasses and dense films.", "g_per_cm3": 3.03}, "thermal_conductivity": {"method": "Calculated by the harmonic theory of Allen and Feldman, in r²SCAN+rVV10 without spin, by our plane-wave PAW DFT code. That relaxed the cell's atoms again at its volume, to 0.003 eV/Å, and found its force constants by perturbation theory, at 500 eV and Γ. They were interpolated to 4×4×4 wavevectors, with the long-ranged forces of the Born charges. A mode's diffusivity sums its couplings to the others by the heat flux, and we gave that sum's delta function a Gaussian's standard deviation of 1.6 meV, which is four spacings of the lower half of the modes. The modes have Bose–Einstein statistics, and the structure is frozen at every temperature. Anharmonicity, the long free paths of sound waves, any electrons' heat and a film's interfaces are left out.", "known_error": "It usually reads low, and it failed its check on films. For about 55 bulk oxide glasses at room temperature, it gave a median 0.8 of the measured value, and 0.65 to 1.1 for eight in ten. About a quarter of those were measured as diffusivities, which we multiplied by our own heat capacities. For 19 oxide and nitride films the median was 0.8 too, but that range was 0.5 to 1.6, and it predicted the changes between one laboratory's films no better than assuming none. In–Zn and In–Ga–Zn oxides read 0.45 to 0.75, and no oxide of Hf or Zr could be checked. Other temperatures are nearly unchecked, and the cold values can be much lower still, as Si₃N₄'s was at 100 K.", "at_300_k_w_per_m_k": 1.26, "along_x_y_and_z_at_300_k_w_per_m_k": [1.2, 1.25, 1.32], "by_temperature_w_per_m_k": {"100 K": 0.497, "150 K": 0.771, "200 K": 0.982, "250 K": 1.14, "300 K": 1.26, "400 K": 1.41, "500 K": 1.5, "600 K": 1.56}}, "dielectric_response": {"method": "Perturbation theory in r²SCAN+rVV10 by our DFT code, on a shifted 2×2×2 mesh, with the ions' part from the harmonic modes at Γ. One soft mode can dominate that part in a cell.", "known_error": "These weren't themselves checked against measurements. In 356 oxide cells both constants were a median 2% above those of a method in VASP, whose static constant erred by about 25% against measured oxides. That one was 1.6 to 1.8 times too high for five of nine films with much La or Zr, and only 0.4 to 0.6 of the four highest measured constants, those of Nb₂O₅, SrTa₂O₆, LaLuO₃ and a bismuth borate.", "electronic_dielectric_constant": 2.71, "static_dielectric_constant": 7.12, "mean_born_charges_e": {"Al": 2.81, "B": 2.37, "O": -1.76, "Si": 3.16}}, "run_times": ["r²SCAN+rVV10 relaxation, perturbation theory with a field and Allen–Feldman sums in our DFT code (100 atoms): 352 s on 16 vCPUs (AMD EPYC)."]}